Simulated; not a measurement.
{"formula": "Ta2Ir2SnSi", "space_group": "Pm", "property": "electric field gradients and quadrupole couplings", "method": {"name": "r²SCAN", "program": "dft", "known_error": "These runs use's own PAW data, which differ from the ground state's."}, "notes": ["The gradients are for atoms at rest. Vzz is the tensor's principal value of largest size. A coupling is the size of eQVzz/h, for the isotope's tabulated quadrupole moment Q (Stone, IAEA, INDC(NDS)-0833, 2021). A site's number counts its element's sites in the structure's order.", "Spin–orbit coupling is left out, which can move the gradients at and beside Ta, Ir and Sn. In our tests it moved some heavy elements' by next to nothing, and Bi's in Bi₂Se₃ by over half.", "The remaining notes are on the crystal's structure and ground state.", "In an intermetallic compound, boride, carbide or silicide of a transition metal, the gap in r²SCAN can be too wide as well as too narrow."], "caution": "Some of these results are doubtful; see the notes after them.", "values": {"sites": {"Ta1": {"Vzz_1e21_V_per_m2": 1.12, "asymmetry": 0.69, "isotope": "181Ta", "quadrupole_coupling_size_MHz": 86.1, "highest_NQR_line_MHz": 17.5}, "Ta2": {"Vzz_1e21_V_per_m2": -1.05, "asymmetry": 0.95, "isotope": "181Ta", "quadrupole_coupling_size_MHz": 80.7, "highest_NQR_line_MHz": 15.6}, "Ta3": {"Vzz_1e21_V_per_m2": 1.01, "asymmetry": 0.96, "isotope": "181Ta", "quadrupole_coupling_size_MHz": 77.1, "highest_NQR_line_MHz": 14.9}, "Ta4": {"Vzz_1e21_V_per_m2": -1.52, "asymmetry": 0.39, "isotope": "181Ta", "quadrupole_coupling_size_MHz": 116, "highest_NQR_line_MHz": 24.5}, "Ta5": {"Vzz_1e21_V_per_m2": 5.26, "asymmetry": 0.08, "isotope": "181Ta", "quadrupole_coupling_size_MHz": 403, "highest_NQR_line_MHz": 86.4}, "Ta6": {"Vzz_1e21_V_per_m2": 1.62, "asymmetry": 0.48, "isotope": "181Ta", "quadrupole_coupling_size_MHz": 124, "highest_NQR_line_MHz": 26.1}, "Ta7": {"Vzz_1e21_V_per_m2": 0.34, "asymmetry": 0.26, "isotope": "181Ta", "quadrupole_coupling_size_MHz": 26.0, "highest_NQR_line_MHz": 5.54}, "Ta8": {"Vzz_1e21_V_per_m2": -0.78, "asymmetry": 0.14, "isotope": "181Ta", "quadrupole_coupling_size_MHz": 59.7, "highest_NQR_line_MHz": 12.8}, "Ir1": {"Vzz_1e21_V_per_m2": 4.55, "asymmetry": 0.4, "Vzz_axis": "along c (along its bonds to Sn and Ta)", "isotope": "191Ir", "quadrupole_coupling_size_MHz": 89.8, "highest_NQR_line_MHz": 46.1}, "Ir2": {"Vzz_1e21_V_per_m2": 5.02, "asymmetry": 0.49, "Vzz_axis": "along its bonds to Sn and Ta", "isotope": "191Ir", "quadrupole_coupling_size_MHz": 99.0, "highest_NQR_line_MHz": 51.5}, "Ir3": {"Vzz_1e21_V_per_m2": 2.97, "asymmetry": 0.06, "Vzz_axis": "along its bonds to Sn and Ta", "isotope": "191Ir", "quadrupole_coupling_size_MHz": 58.5, "highest_NQR_line_MHz": 29.3}, "Ir4": {"Vzz_1e21_V_per_m2": -5.81, "asymmetry": 0.51, "Vzz_axis": "along b", "isotope": "191Ir", "quadrupole_coupling_size_MHz": 115, "highest_NQR_line_MHz": 59.8}, "Ir5": {"Vzz_1e21_V_per_m2": 1.13, "asymmetry": 0.84, "Vzz_axis": "along b", "isotope": "191Ir", "quadrupole_coupling_size_MHz": 22.3, "highest_NQR_line_MHz": 12.4}, "Ir6": {"Vzz_1e21_V_per_m2": 4.3, "asymmetry": 0.38, "Vzz_axis": "along its bonds to Sn and Ta", "isotope": "191Ir", "quadrupole_coupling_size_MHz": 84.8, "highest_NQR_line_MHz": 43.4}, "Ir7": {"Vzz_1e21_V_per_m2": -5.93, "asymmetry": 0.57, "Vzz_axis": "along its bonds to Si and Ta", "isotope": "191Ir", "quadrupole_coupling_size_MHz": 117, "highest_NQR_line_MHz": 61.6}, "Ir8": {"Vzz_1e21_V_per_m2": -6.8, "asymmetry": 0.77, "Vzz_axis": "at 16° to its shortest bond (to Si)", "isotope": "191Ir", "quadrupole_coupling_size_MHz": 134, "highest_NQR_line_MHz": 73.3}, "Sn1": {"Vzz_1e21_V_per_m2": -0.95, "asymmetry": 0.7}, "Sn2": {"Vzz_1e21_V_per_m2": 2.78, "asymmetry": 0.99}, "Sn3": {"Vzz_1e21_V_per_m2": 2.42, "asymmetry": 0.18}, "Sn4": {"Vzz_1e21_V_per_m2": 3.01, "asymmetry": 0.65}, "Si1": {"Vzz_1e21_V_per_m2": -0.38, "asymmetry": 0.97}, "Si2": {"Vzz_1e21_V_per_m2": -0.84, "asymmetry": 0.36}, "Si3": {"Vzz_1e21_V_per_m2": 0.74, "asymmetry": 0.8}, "Si4": {"Vzz_1e21_V_per_m2": 0.54, "asymmetry": 0.43}}}, "structure": {"cell": {"a": 10.49, "b": 4.279, "c": 10.511, "beta": 109.46}, "sites": [["Ta", "1a", 0, 0, 0], ["Ta", "1a", 0.2433, 0, 0.7532], ["Ta", "1a", 0.4924, 0, 0.487], ["Ta", "1a", 0.7507, 0, 0.247], ["Ta", "1b", 0.1212, 0.5, 0.3647], ["Ta", "1b", 0.3694, 0.5, 0.1214], ["Ta", "1b", 0.6266, 0.5, 0.8763], ["Ta", "1b", 0.8677, 0.5, 0.6211], ["Ir", "1a", 0.0007, 0, 0.2415], ["Ir", "1a", 0.2413, 0, 0.9996], ["Ir", "1a", 0.497, 0, 0.7476], ["Ir", "1a", 0.7364, 0, 0.4872], ["Ir", "1b", 0.1184, 0.5, 0.6333], ["Ir", "1b", 0.3683, 0.5, 0.3602], ["Ir", "1b", 0.6326, 0.5, 0.1302], ["Ir", "1b", 0.8799, 0.5, 0.8802], ["Sn", "1a", 0.4979, 0, -0.0001], ["Sn", "1a", 0.7474, 0, 0.746], ["Sn", "1a", 0.9965, 0, 0.4962], ["Sn", "1b", 0.3685, 0.5, 0.6189], ["Si", "1a", 0.2462, 0, 0.2441], ["Si", "1b", 0.1202, 0.5, 0.8749], ["Si", "1b", 0.6209, 0.5, 0.368], ["Si", "1b", 0.8747, 0.5, 0.1223]], "relaxed_in": "r²SCAN", "starting_structure": "a calculated one from the Open Quantum Materials Database"}, "ground_state": {"method": "r²SCAN", "program": "dft", "energy_above_hull_meV_per_atom": 47, "magnetic_order": "none"}, "notes_on_the_results": {"notes": ["By Löwdin's projections in the DFT code, Ir4's d orbitals hold 7.97 electrons, and dxy + dx²−y² − (dxz + dyz)/2 − dz² is −0.01, with z along the axis of Vzz; Ir7's d orbitals hold 7.98 electrons, and dxy + dx²−y² − (dxz + dyz)/2 − dz² is 0.00, with z along the axis of Vzz; Ir8's d orbitals hold 7.98 electrons, and dxy + dx²−y² − (dxz + dyz)/2 − dz² is 0.00, with z along the axis of Vzz. These counts move charge from anions to cations, so they compare only between sites with like neighbours, and to about 0.03 electron. A positive imbalance makes Vzz more positive, but uneven p orbitals, which aren't counted, often outweigh it.", "The gradient at Ir1, Ir2, Ir3, Ir4, Ir5, Ir6, Ir7 and Ir8 is less sure than the known error says.", "Where the asymmetry is near 1, Vzz's sign and axis say little."]}, "run_times": {"this_property": ["r²SCAN single point with electric field gradients (24 atoms, 84 k-points): 4.1 min on 4 vCPUs (Intel Xeon).", "r²SCAN single point (24 atoms, 84 k-points): 37 s on 16 vCPUs (AMD EPYC).", "Together these used 26 vCPU-minutes."]}}